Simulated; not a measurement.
{"formula": "Ba2LaGaSe5", "space_group": "P-1", "property": "spin–orbit splittings at the band edges", "method": {"name": "r²SCAN with spin–orbit coupling", "program": "dft", "known_error": "In our tests on 11 semiconductors with no atom heavier than tellurium, r²SCAN's split-off energies were typically 5% under the measured ones (in Carrier and Wei, arXiv:cond-mat/0403409), while its gaps are usually too narrow, and its spin splittings have had only one test against measurement (Sakano et al., arXiv:1205.3005)."}, "notes": ["The bands, and so the gap, were made self-consistent with spin–orbit coupling, with no atom moved.", "The crystal has an inversion, which with time reversal keeps every level twofold, so no band's spins are split.", "Coordinates of k are in the reciprocal axes of the conventional cell.", "The remaining notes are on the crystal's structure and ground state.", "The gap in r²SCAN+rVV10 is typically 20 to 30% too narrow, by our tests."], "caution": "Some of these results are doubtful; see the notes after them.", "structure": {"cell": {"a": 7.316, "b": 8.922, "c": 9.604, "alpha": 103.99, "beta": 102.88, "gamma": 107.94}, "sites": [["Ba", "2i", 0.1353, 0.4789, 0.2997], ["Ba", "2i", 0.1652, 0.9931, 0.298], ["La", "2i", 0.4962, 0.2338, 0.9959], ["Ga", "2i", 0.3006, 0.3687, 0.6837], ["Se", "2i", 0.0154, 0.7641, 0.51], ["Se", "2i", 0.1899, 0.9046, 0.9431], ["Se", "2i", 0.1958, 0.4018, 0.9154], ["Se", "2i", 0.479, 0.6437, 0.6794], ["Se", "2i", 0.488, 0.1878, 0.6737]], "relaxed_in": "r²SCAN+rVV10", "starting_structure": "a guess, made by putting other elements into another crystal's structure, and relaxing or resizing it with learned potentials"}, "values": {"r²SCAN_gap_without_the_coupling_eV": 2.17, "r²SCAN_gap_with_the_coupling_eV": 2.09, "valence_top_at": "Γ", "conduction_bottom_at": "zone-boundary point k = (0.5, 0, −0.5)", "valence_spin_splitting_meV": 0, "valence_spin_splitting_coefficient_α_eV_Å": 0, "conduction_spin_splitting_meV": 0, "conduction_spin_splitting_coefficient_α_eV_Å": 0}, "ground_state": {"method": "r²SCAN+rVV10", "program": "dft", "energy_above_hull_meV_per_atom": 8, "magnetic_order": "none"}, "notes_on_the_results": {"notes": ["Without the coupling, the valence edge at Γ has three levels within 265 meV. With it, the second pair of levels there lies 171 meV lower than the first, and the third 391 meV lower. The closest fit to one threefold level has a split-off energy of 245 meV. That doesn't count as a value, since without the coupling another level lies only 110 meV beyond them, and may be among those pairs.", "Without the coupling, the conduction edge isn't a threefold level that lies clear of the other bands, so it gets no split-off energy.", "The remaining notes are on the crystal's structure and ground state.", "The crystal lies 8 meV per atom above another structure of this formula, one from OQMD in space group Pnma."]}, "run_times": {"this_property": ["r²SCAN single point (18 atoms, 24 k-points): 23 s on 4 vCPUs (AMD EPYC).", "r²SCAN single point (18 atoms, 80 k-points): 21 s on 16 vCPUs (AMD EPYC).", "r²SCAN single point with band energies, 3 runs (18 atoms, 24 k-points): from 10 s (bands at 15 k-points) to 41 s (bands at 107 k-points) on 16 vCPUs (AMD EPYC), summing to 69 s.", "r²SCAN+SOC single point with band energies (18 atoms, 24 k-points, with a search for the band edges over many further k-points): 56 s on 16 vCPUs (AMD EPYC).", "Together these used 40 vCPU-minutes."]}}